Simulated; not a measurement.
{"formula": "Ti2Cr4Si5", "space_group": "Ibam", "property": "orbital make-up of the electronic states", "method": {"name": "r²SCAN, with Löwdin's projections of the states", "program": "our DFT code", "known_error": "In our tests on 61 crystals, our DFT code and VASP agreed within 0.05 eV on a centre and 1 point on a share nine times in ten, but another choice of orbitals often changes a share by 10 to 60% of itself, and typically moves a centre by 0.1 eV, or by 0.3 for an early metal's d and 0.7 for a metal's p."}, "notes": ["Our DFT code projects the states on free atoms' orbitals, made orthogonal by Löwdin's method, and our own script averages over energy, so counts and shares are approximate.", "A shell's centre is the mean energy of the middle 80% of its filled states, over all its element's atoms, and its marks are the means around their 10% and 90% points. Its count includes its share of the bonds, so a formally empty shell has one too.", "Energies are from the Fermi level, and states are counted down to −17 eV. A shell may have gaps between its marks, so its centre is a mean and needn't be a level. Weight in a distant band can pull a mark far out, and the centre too.", "Densities of states are of both spins, and are converged to about 5%, except beside narrow peaks and in dips. Those at the Fermi level are averaged over about 0.1 eV, so beside a steep edge they take in its tail.", "The rest of the states lies in shells that aren't named, such as most elements' outer s, or in no orbital, as between the atoms. Most metals' empty p shells aren't projected on, so their neighbours' counts and shares take in part of that weight.", "The remaining notes are on the crystal's structure and ground state.", "r²SCAN can give a metal moments that are too large, or that the real one lacks, and can choose the wrong order."], "caution": "The crystal's structure or ground state is in some doubt; see the notes after the results.", "values": {"filled_shells": {"Ti 3d": {"electrons_per_atom": 3.0, "centre_eV": -2.3, "lower_mark_eV": -5.8, "upper_mark_eV": -0.5}, "Cr 3d": {"electrons_per_atom": 5.4, "centre_eV": -2.32, "lower_mark_eV": -5.3, "upper_mark_eV": -0.6}, "Si 3p": {"electrons_per_atom": 2.9, "centre_eV": -4.29, "lower_mark_eV": -8.4, "upper_mark_eV": -2.0}}, "states_at_the_fermi_level_per_eV_per_atom": 0.56, "mean_states_per_eV_per_atom_in_ranges_from_the_fermi_level": {"−1.5 to 0 eV": 0.6, "−0.3 to 0 eV": 0.5, "0 to 0.3 eV": 0.6, "0 to 1.5 eV": 0.83}, "shares_at_the_fermi_level_percent": {"Cr 3d": 64, "Ti 3d": 25, "Si 3p": 6, "the rest": 5}, "states_at_the_fermi_level_per_eV_per_atom_of_its_element": {"Ti 3d": 0.77, "Cr 3d": 0.98, "Si 3p": 0.073}}, "structure": {"cell": {"a": 7.432, "b": 15.727, "c": 4.781}, "sites": [["Ti", "8j", 0.1163, 0.1425, 0], ["Cr", "8g", 0, 0.3086, 0.25], ["Cr", "8j", 0.2466, 0.437, 0], ["Si", "4a", 0, 0, 0.25], ["Si", "8j", 0.0815, 0.5642, 0], ["Si", "8j", 0.2061, 0.787, 0]], "relaxed_in": "r²SCAN", "starting_structure": "a calculated one from the Materials Project"}, "ground_state": {"method": "r²SCAN", "program": "our DFT code", "energy_above_hull_meV_per_atom": 0, "magnetic_order": "antiferromagnetic"}, "notes_on_the_results": {"notes": ["Within 1.5 eV of the Fermi level the density of states, per eV and atom and averaged over about 0.1 eV, is highest (0.97) at +1.15 eV. Within 1.5 eV of the Fermi level it is lowest (0.47) at −0.15 eV.", "The remaining notes are on the crystal's structure and ground state.", "In its magnetic order, a distortion shifts atoms by up to 0.01 Å, which is averaged out in the structure that is given."]}, "run_times": {"this_property": ["Our DFT code, r²SCAN single point with density of states (44 atoms, 120 k-points, 630-point k-mesh for the density of states, spin-polarised): 22 min on 16 vCPUs (AMD EPYC)."]}}